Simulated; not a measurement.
{"formula": "CdIn2Br2Cl2", "space_group": "C2/m", "property": "relaxed structure and formation energy", "method": {"name": "r²SCAN+rVV10", "program": "dft", "known_error": "On layered crystals in our tests, it missed measured formation enthalpies by 0.08 eV per atom and volumes by 1.9% on average. Its competing phases and elements may have used any of our builds. Put on one zero, their energies agreed within 0.13 meV per atom in nine of ten, but about one magnetic run in fifty ended in another state."}, "notes": ["The hull is built from a list of measured and predicted phases of these elements, in the same method. Most of those were relaxed by a learned potential and then loosely by DFT, which in a few left the potential's cell as it was.", "The formation energy is relative to hcp Cd, fcc In, solid Br₂ and Cl₂ molecules.", "Our list of phases has no other structure of this formula, so none was compared.", "The gap of a halide in r²SCAN+rVV10 is typically 25 to 35% too narrow, by our tests."], "values": {"formation_energy_eV_per_atom": -1.002, "energy_above_hull_meV_per_atom": 36, "cohesive_energy_eV_per_atom": 2.75, "band_gap_eV": 2.44, "gap_is_direct": false, "least_direct_gap_eV": 2.47, "density_g_per_cm3": 4.48, "volume_Å3_per_atom": 30.36, "magnetic_order": "none", "dimensions_of_bonding": 2, "is_polar": false, "nearest_neighbours_Å": {"Cd–Cl": 2.64, "Cd–Br": 2.78, "In–Cl": 2.93}, "neighbours": {"Cd": "2 Cl at 2.64 Å and 4 Br at 2.78 Å [CdCl₂Br₄ octahedron]", "In": "3 Cl (2 at 2.93 and 1 at 2.98 Å) and 1 In at 3.61 Å [InCl₃, with angles of 77 and 87°]", "Br": "2 Cd at 2.78 Å (93° apart)", "Cl": "1 Cd at 2.64 Å and 3 In (2 at 2.93 and 1 at 2.98 Å)"}, "lowest_mixture_of_other_formulas": [{"formula": "CdInCl3", "space_group": "Pnma", "share_of_atoms": 0.476, "formation_energy_eV_per_atom": -1.271, "structure_is_by_analogy": true}, {"formula": "InBr", "space_group": "Cmcm", "share_of_atoms": 0.286, "formation_energy_eV_per_atom": -0.741, "structure_is_from": "the Materials Project"}, {"formula": "CdInBr3", "space_group": "Pnma", "share_of_atoms": 0.238, "formation_energy_eV_per_atom": -0.927, "structure_is_from": "the Materials Project"}], "energy_above_that_mixture_meV_per_atom": 36}, "structure": {"cell": {"a": 14.953, "b": 4.026, "c": 8.267, "beta": 121.36}, "sites": [["Cd", "2a", 0, 0, 0], ["In", "4i", 0.1371, 0, 0.5753], ["Br", "4i", 0.4556, 0, 0.1798], ["Cl", "4i", 0.1965, 0, 0.2832]], "relaxed_in": "r²SCAN+rVV10", "before_relaxation": {"source": "a calculated one from the Alexandria database", "space_group": "C2/m", "cell": {"a": 15.651, "b": 4.151, "c": 8.138, "beta": 120.67}, "sites": [["Cd", "2a", 0, 0, 0], ["In", "4i", 0.1461, 0, 0.588], ["Br", "4i", 0.4704, 0, 0.2029], ["Cl", "4i", 0.1934, 0, 0.2685]]}}, "notes_on_the_results": {"notes": ["DFT reaches this structure both by itself and after a learned potential has taken the relaxation's first steps. No distortion of lower symmetry was looked for, except any that an order of spins or orbitals brings, so the crystal may be unstable against one.", "Through its 4 Br and 2 Cl, Cd shares edges with 2 Cd, and corners with 6 In. Through its 3 Cl, In shares edges with 2 In, and corners with 3 Cd and 2 In (In–Cl–In 87°).", "The strongest bonds, judged by their lengths, form layers, and the shortest contact between those is In–Br at 3.60 Å.", "No moments survive from a start with parallel spins.", "The band gap is indirect, from a point near k = (0.03, 0.29, 0.08) to a point near k = (0, 0.35, 0). At their nearest, the two edges' k-points lie 0.12 Å⁻¹ apart. The least direct gap lies at a point near k = (0, 0.35, 0). Here k is in the reciprocal axes of the conventional cell."]}, "run_times": {"relaxation_and_ground_state": ["The learned potential PET-MAD, first guess at the structure, which DFT may not use (7 atoms): 20 s on 4 vCPUs (Intel Xeon).", "r²SCAN+rVV10 single point, 2 runs (7 atoms, 48 k-points, spin-polarised): 12 to 14 s each on 4 vCPUs (Intel Xeon).", "r²SCAN+rVV10 relaxation, 3 runs (7 atoms): from 11 s (36 k-points, 6 steps) to 14 s (48 k-points, 7 steps) on 4 vCPUs (Intel Xeon), summing to 37 s.", "r²SCAN+rVV10 relaxation (7 atoms, 189 k-points, 2 steps): 9 s on 16 vCPUs (Intel Xeon).", "r²SCAN+rVV10 single point with band energies (7 atoms, 48 k-points, bands at 94 k-points): 5 s on 16 vCPUs (AMD EPYC).", "r²SCAN+rVV10 single point with band energies, 2 runs (7 atoms, 48 k-points): 8 s (bands at 43 k-points) and 8 s (bands at 30 k-points) on 4 vCPUs (Intel Xeon).", "Together these used 10 vCPU-minutes."]}}